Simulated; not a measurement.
{"series": "Reductive elimination of H–NMe2 from MH3(NMe2), in the gas", "what_changes": "the central atom, M", "about": "These values are gathered from the members' own records, and the series may have further members that aren't given here. A pair of members is compared in the methods that have both. The methods disagree on it if two put it in opposite orders, each by more than any stated margin, and it's otherwise too close to tell if one is within that margin. Signs are counted likewise. A percentage is null where the mean size is within the margin. Agreement between methods doesn't show that they're right.", "quantities": [{"quantity": "the reaction's enthalpy at 298 K, in kJ/mol", "methods_and_checks": ["Single points, in Gaussian bases, on PBE0-D3(BJ) structures, with shared vibrational and spin–orbit terms. CCSD(T) is in a triple-zeta basis, with MP2's correction to quadruple zeta. A member may never have been made. The check that follows covers only the members that are marked as within it. On 16 measured enthalpies of reductive elimination (of H2, CH4, SiH4 or a halogen, mostly from groups 13 and 14), ωB97M-V is off by a mean of 11 kJ/mol (3.7%), and passes the marks that were set beforehand."], "members": [{"member": "SiH3(NMe2)", "ωB97M-V": 269.1, "PBE0-D3(BJ)": 280.6, "r²SCAN-D4": 290.0, "ωB97M(2)": 274.4, "CCSD(T)": 271.5}, {"member": "GeH3(NMe2)", "ωB97M-V": 141.6, "PBE0-D3(BJ)": 153.5, "r²SCAN-D4": 163.0, "ωB97M(2)": 154.7, "CCSD(T)": 150.6}, {"member": "SnH3(NMe2)", "ωB97M-V": 64.6, "PBE0-D3(BJ)": 67.1, "r²SCAN-D4": 73.8, "ωB97M(2)": 70.1, "CCSD(T)": 64.0}], "agreement": {"margin": 4.0, "all methods": {"on_each_member's_sign": {"agree": 3, "disagree": 0}, "on_each_pair's_order": {"agree": 3, "disagree": 0}}, "PBE0-D3(BJ) against ωB97M-V": {"on_each_member's_sign": {"agree": 3, "disagree": 0}, "on_each_pair's_order": {"agree": 3, "disagree": 0}, "mean_difference": 8.63, "mean_absolute_difference_as_percent_of_the_mean_size": 5.4, "mean_absolute_difference_in_changes_between_members_as_percent_of_their_mean_size": 4.6}, "r²SCAN-D4 against ωB97M-V": {"on_each_member's_sign": {"agree": 3, "disagree": 0}, "on_each_pair's_order": {"agree": 3, "disagree": 0}, "mean_difference": 17.2, "mean_absolute_difference_as_percent_of_the_mean_size": 10.8, "mean_absolute_difference_in_changes_between_members_as_percent_of_their_mean_size": 6.0}, "ωB97M(2) against ωB97M-V": {"on_each_member's_sign": {"agree": 3, "disagree": 0}, "on_each_pair's_order": {"agree": 3, "disagree": 0}, "mean_difference": 7.97, "mean_absolute_difference_as_percent_of_the_mean_size": 5.0, "mean_absolute_difference_in_changes_between_members_as_percent_of_their_mean_size": 3.8}, "CCSD(T) against ωB97M-V": {"on_each_member's_sign": {"agree": 3, "disagree": 0}, "on_each_pair's_order": {"agree": 3, "disagree": 0}, "mean_difference": 3.6, "mean_absolute_difference_as_percent_of_the_mean_size": 2.5, "mean_absolute_difference_in_changes_between_members_as_percent_of_their_mean_size": 4.7}}}, {"quantity": "the saddle point's enthalpy over the separate reactants at 298 K, in kJ/mol", "methods_and_checks": ["Single points, in Gaussian bases, on PBE0-D3(BJ) structures, with shared vibrational and spin–orbit terms. CCSD(T) is in a triple-zeta basis, with MP2's correction to quadruple zeta. A member may never have been made. The check that follows covers only the members that are marked as within it. A check on 9 measured activation energies (of β-hydride elimination from alkyls of B, Al and Ga, and of the decay of SiH4, Si2H6 and GeH4) missed its marks, as only 5 gave a saddle in PBE0. With ωB97M-V added for such saddles, 9 of the same cases give one, and ωB97M-V is off by a mean of 10 kJ/mol (6.3%), and most on Si2H6, whose saddle lies under its products. Its changes between like molecules are 83% off, and too few are clear for a verdict."], "members": [{"member": "SiH3(NMe2)", "ωB97M-V": 275.9, "PBE0-D3(BJ)": 260.7, "r²SCAN-D4": 255.6, "ωB97M(2)": 279.3, "CCSD(T)": 276.1}, {"member": "GeH3(NMe2)", "ωB97M-V": 217.9, "PBE0-D3(BJ)": 204.9, "r²SCAN-D4": 196.4, "ωB97M(2)": 221.0, "CCSD(T)": 216.1}, {"member": "SnH3(NMe2)", "ωB97M-V": 189.0, "PBE0-D3(BJ)": 171.7, "r²SCAN-D4": 161.1, "ωB97M(2)": 187.8, "CCSD(T)": 180.7}], "agreement": {"margin": 4.0, "all methods": {"on_each_member's_sign": {"agree": 3, "disagree": 0}, "on_each_pair's_order": {"agree": 3, "disagree": 0}}, "PBE0-D3(BJ) against ωB97M-V": {"on_each_member's_sign": {"agree": 3, "disagree": 0}, "on_each_pair's_order": {"agree": 3, "disagree": 0}, "mean_difference": -15.2, "mean_absolute_difference_as_percent_of_the_mean_size": 6.7, "mean_absolute_difference_in_changes_between_members_as_percent_of_their_mean_size": 4.9}, "r²SCAN-D4 against ωB97M-V": {"on_each_member's_sign": {"agree": 3, "disagree": 0}, "on_each_pair's_order": {"agree": 3, "disagree": 0}, "mean_difference": -23.2, "mean_absolute_difference_as_percent_of_the_mean_size": 10.2, "mean_absolute_difference_in_changes_between_members_as_percent_of_their_mean_size": 8.7}, "ωB97M(2) against ωB97M-V": {"on_each_member's_sign": {"agree": 3, "disagree": 0}, "on_each_pair's_order": {"agree": 3, "disagree": 0}, "mean_difference": 1.77, "mean_absolute_difference_as_percent_of_the_mean_size": 1.1, "mean_absolute_difference_in_changes_between_members_as_percent_of_their_mean_size": 5.3}, "CCSD(T) against ωB97M-V": {"on_each_member's_sign": {"agree": 3, "disagree": 0}, "on_each_pair's_order": {"agree": 3, "disagree": 0}, "mean_difference": -3.3, "mean_absolute_difference_as_percent_of_the_mean_size": 1.5, "mean_absolute_difference_in_changes_between_members_as_percent_of_their_mean_size": 9.8}}}]}